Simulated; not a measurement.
{"formula": "Co3Si", "space_group": "Fm-3m", "property": "relaxed structure and formation energy", "method": {"name": "r²SCAN", "program": "dft", "known_error": "On magnetic metals in our tests, it missed measured formation enthalpies by 0.08 eV per atom and volumes by 2% on average. Its competing phases and elements may have used one too. Put on one zero, their energies agreed within 0.13 meV per atom in nine of ten, but about one magnetic run in fifty ended in another state."}, "notes": ["A learned potential took the relaxation's first steps, and DFT finished it. No distortion of lower symmetry was looked for, except any that an order of spins or orbitals brings, so the crystal may be unstable against one.", "The hull is built from a list of measured and predicted phases of these elements, in the same method. Most of those were relaxed by a learned potential and then loosely by DFT, which in a few left the potential's cell as it was.", "In our tests the cohesive energies of 22 transition metals missed by 0.4 eV per atom on average, and a compound carries its elements' errors in proportion.", "The states at the Fermi level are averaged over about 0.1 eV.", "A label such as Co1 counts that element's sites, in the structure's order.", "The formation energy is relative to ferromagnetic fcc Co (lower in r²SCAN than its usual form) and diamond Si.", "r²SCAN puts the magnetic metals Cr, Fe and Co too low in energy beside many of their compounds, so one that has been made can seem unstable, most of all where that element is among its competing phases. In our tests, the formation energies of CoSb, Co₂P, Zr₂Co, HfCo₂, FeGe, FeSi and Cr₃Si lay about 0.1 to 0.2 eV per atom above measured ones, but those of Pt's alloys with Cr or Fe (CrPt₃, FePt, FePt₃ and Fe₃Pt) lay about as far below.", "r²SCAN can give a metal moments that are too large, or that the real one lacks, and can choose the wrong order."], "values": {"formation_energy_eV_per_atom": -0.24, "energy_above_hull_meV_per_atom": 0, "cohesive_energy_eV_per_atom": 4.95, "band_gap_eV": 0.0, "states_at_fermi_level_per_eV_per_atom": 0.7, "unenhanced_sommerfeld_coefficient_mJ_per_K2_per_mol_of_atoms": 1.66, "density_g_per_cm3": 7.99, "volume_Å3_per_atom": 10.64, "magnetic_order": "ferromagnetic", "kind_of_order_is_decided_in_this_method": true, "net_moment_μB_per_formula_unit": 4.3, "dimensions_of_bonding": 3, "is_polar": false, "nearest_neighbours_Å": {"Co–Co": 2.4, "Co–Si": 2.4}, "neighbours": {"Co1": "8 Co at 2.40 Å and 6 Si at 2.77 Å", "Co2": "10 Co (4 at 2.40 and 6 at 2.77 Å) and 4 Si at 2.40 Å", "Si": "14 Co (8 at 2.40 and 6 at 2.77 Å)"}, "shortest_distances_of_other_pairs_Å": {"Si–Si": 3.92}, "lowest_mixture_of_other_formulas": [{"formula": "CoSi", "space_group": "P2_13", "share_of_atoms": 0.5, "formation_energy_eV_per_atom": -0.479, "structure_is_from": "the Materials Project"}, {"formula": "Co", "share_of_atoms": 0.5}], "energy_above_that_mixture_meV_per_atom": -1}, "measured": ["Measured on Co3Si (phase not stated): band gap 0 eV (metallic, no gap)."], "structure": {"cell": {"a": 5.543}, "sites": [["Co", "4a", 0, 0, 0], ["Co", "8c", 0.25, 0.25, 0.25], ["Si", "4b", 0.5, 0.5, 0.5]], "relaxed_in": "r²SCAN", "before_relaxation": {"source": "a calculated one from the Open Quantum Materials Database", "space_group": "Fm-3m", "cell": {"a": 5.56}, "sites": [["Co", "4a", 0, 0, 0], ["Co", "8c", 0.25, 0.25, 0.25], ["Si", "4b", 0.5, 0.5, 0.5]]}}, "notes_on_the_results": {"notes": ["Another structure of this formula, one from OQMD in space group Cmcm, lies 16 meV per atom above the crystal.", "The relaxed crystal is itself among the listed phases, one built by analogy with a form of Fe₃Si."]}, "run_times": {"relaxation_and_ground_state": ["The learned potential PET-OMat, first guess at the structure, which DFT may not use (4 atoms): 7 s on 4 vCPUs (AMD EPYC).", "r²SCAN single point, 7 runs: from 5 s (4 atoms, 6×6×6 k-mesh, spin-polarised) to 15 s (8 atoms, 512 k-points, spin-polarised, light settings) on 4 vCPUs (AMD EPYC), summing to 58 s.", "r²SCAN single point, 3 runs (spin-polarised): from 8 s (8 atoms, 1,323 k-points) to 15 s (16 atoms, 540 k-points) on 16 vCPUs (AMD EPYC), summing to 33 s.", "r²SCAN relaxation (4 atoms, 1,024 k-points, spin-polarised, 4 steps): 8 s on 4 vCPUs (AMD EPYC).", "r²SCAN relaxation, 5 runs (spin-polarised): from 8 s (4 atoms, 17×17×17 k-mesh, 5 steps) to 22 s (16 atoms, 210 k-points, 7 steps) on 16 vCPUs (AMD EPYC), summing to 59 s.", "r²SCAN single point, 3 runs (spin-polarised, light settings): from 14 s (4 atoms, 9×9×9 k-mesh) to 41 s (8 atoms, 512 k-points) on 4 vCPUs (AMD EPYC), summing to 89 s.", "r²SCAN single point with band energies (4 atoms, 17×17×17 k-mesh, bands at 177 k-points, spin-polarised): 17 s on 4 vCPUs (AMD EPYC).", "Together these used 36 vCPU-minutes."]}}